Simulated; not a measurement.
{"formula": "FrTlF2", "space_group": "C2/m", "property": "spin–orbit splittings at the band edges", "method": {"name": "r²SCAN with spin–orbit coupling", "program": "our DFT code", "known_error": "In our tests on 11 semiconductors with no atom heavier than tellurium, r²SCAN's split-off energies were typically 5% under the measured ones (in Carrier and Wei, arXiv:cond-mat/0403409), while its gaps are usually too narrow, and its spin splittings have had only one test against measurement (Sakano et al., arXiv:1205.3005)."}, "notes": ["The bands, and so the gap, were made self-consistent with spin–orbit coupling, with no atom moved.", "The crystal has an inversion, which with time reversal keeps every level twofold, so no band's spins are split.", "Coordinates of k are in the reciprocal axes of the conventional cell.", "The remaining notes are on the crystal's structure and ground state.", "Nearly all the compounds of Fr from which the hull is built are copies of like elements' compounds, so a missing competing phase is likelier than usual.", "Without spin–orbit coupling, the gap in r²SCAN of a halide of Tl or Pb is typically about 10% too narrow.", "With spin–orbit coupling a gap in r²SCAN is usually too narrow, so it needn't be nearer the real one than the gap without."], "structure": {"cell": {"a": 13.565, "b": 5.528, "c": 6.355, "beta": 117.13}, "sites": [["Fr", "4i", 0.1124, 0, 0.3614], ["Tl", "4i", 0.3597, 0, 0.0923], ["F", "4i", 0.1568, 0, 0.8948], ["F", "4i", 0.3469, 0, 0.4459]], "relaxed_in": "r²SCAN", "starting_structure": "a guess, made by putting other elements into another crystal's structure, with its cell estimated from like compounds, by learned potentials and a fit to DFT's volumes"}, "values": {"r²SCAN_gap_without_the_coupling_eV": 4.09, "r²SCAN_gap_with_the_coupling_eV": 3.94, "valence_top_at": "near k = (0, 0.45, 0.5)", "conduction_bottom_at": "near k = (0, 0.47, 0)", "valence_spin_splitting_meV": 0, "valence_spin_splitting_coefficient_α_eV_Å": 0, "conduction_spin_splitting_meV": 0, "conduction_spin_splitting_coefficient_α_eV_Å": 0}, "ground_state": {"method": "r²SCAN", "program": "our DFT code", "energy_above_hull_meV_per_atom": 10, "magnetic_order": "none"}, "repeats": [{"of": "a study of the band edges with spin–orbit coupling", "report": ["VASP calculated the crystal again in r²SCAN with spin–orbit coupling, self-consistently and with no atom moved. VASP's levels were taken at the k-points of our DFT code's edges. The bands without the coupling are our DFT code's.", "Band gap with the coupling: 3.97 eV, indirect, from a point near k = (0, 0.45, 0.5) to a point near k = (0, 0.47, 0). At the conduction edge's k-point the direct gap is only 100 meV wider. Here k is in the reciprocal axes of the conventional cell.", "Without the coupling, neither edge is a threefold level that lies clear of the other bands, so no split-off energy is given.", "The crystal has an inversion, which with time reversal keeps every level twofold, so no band's spins are split."]}], "notes_on_the_results": {"notes": ["Without the coupling, neither edge is a threefold level that lies clear of the other bands, so no split-off energy is given."]}, "run_times": {"this_property": ["Our DFT code, r²SCAN+SOC single point with band energies (8 atoms, 48 k-points, with a search for the band edges over many further k-points): 3.9 min on 16 vCPUs (Intel Xeon)."]}}